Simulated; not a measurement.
{"defect": "interstitial H", "place": "0.0 Å into the GaN from interface 2, GaN(1-100) under Si₃N₄", "stack": "Si₃N₄ on GaN(1-100)", "series": ["interstitial H in a stack of Si₃N₄ on GaN(1-100), by its depth at interface 2, GaN(1-100) under Si₃N₄"], "model": "The clean cell has 298 atoms and is 12.7 × 10.4 Å in the plane. It repeats 13 Å of GaN and 11 Å of amorphous Si₃N₄, with no vacuum. In the plane the GaN has r²SCAN's lattice constant (a = 3.184 Å). The film is one small, fully bonded network of about 2.8 g/cm³, which stands in for the glass. 10% of its atoms are H, which its band edges and permittivity leave out. Each face has seven Ga–N and seven N–Si bonds to the film. In r²SCAN the highest filled level, which lies mostly on N in the film, is 0.8 eV over the channel's valence edge. One H bridges Ga and Si. The cell is one of 48 networks that were annealed by switching bonds under a model of springs, with 18 H atoms on chosen sorts of site. The learned potential PET-MAD relaxed the lowest, and r²SCAN chose among eight for a low energy, a clean gap, a small field in the channel and a usual density. The cell was aged until 47 anneals and pushes with PET-MAD proposed nothing that r²SCAN put 0.01 eV lower. r²SCAN then relaxed its atoms and its period. A real interface has many local structures, and this is only one.", "method": "Plane-wave PAW DFT in our DFT code, with waves that fade out about a cutoff of 510 eV and end at 561, the one k-point (¼, ¼, ¼) and 0.01 eV of Gaussian smearing. The meta-GGA r²SCAN and the screened hybrid HSE06 each relaxed all the atoms, at a fixed lattice. The learned potential PET-MAD, which knows no charge, relaxed 70 starts near this site and proposed 22 forms. Rough neutral single points, and then the relaxed states' orbitals, suggested which charges could be stable with the Fermi level between about 0.0 and 4.8 eV on HSE06's scale below. No charge past ±4 was tried, nor past ±2 in a cell that differs from the clean one only by an O atom or an added H. r²SCAN relaxed the likeliest forms, and some that were built by rule, with the charge +1, 0 or −1. In each charge that it held, it also relaxed any new form among the lowest two that another learned potential found from those forms and 32 or more distortions. That search had two rounds, whose starts and forms are counted together, repeats included. The second had more and other distortions, and handed up to twice as many forms to r²SCAN. HSE06 relaxed the lowest of them and further starts, with the charge +1, 0 or −1. Each charge's lowest state was then solved again, in every functional, with a free spin and a search for lower electronic states. A charge counts only if it stays at the defect. Its periodic images are removed by this study's own solution of Komsa and Pasquarello's model, with a Gaussian charge and a fitted dipole between layers of calculated permittivity, lined up at the far atoms. As a check, HSE06 relaxed each state again in a cell of twice the area, without that search. A layer's band edges are calculated apart, in the same functional on a k-mesh, and lined up by the potential at its inner atoms. They are the bulk material's, and lack a thin layer's confinement, though a monolayer's are those of the lone sheet. A crystal's have r²SCAN's shift from spin–orbit coupling, which nothing else has, and a glass's lie in the tails of its bands. No energy has vibrations or temperature.", "known_errors": "Against 10 measured levels of dangling bonds at Si and SiC under SiO₂, HSE06 was 0.58 eV off on average (28% of the gap). That failed our check, as it did no better between like cases than predicting no change. On Si its +1/0 levels were on average 0.31 eV too low (28%), and its 0/−1 levels 0.13 eV too high (12%). On SiC those of a C adatom over a second-layer C, which may not be the measured centre, were 2.01 eV too high (62%). On the hollow site, which was tried afterwards, its +1/0 level was 0.43 eV too low (13%), and its 0/−1 level 0.92 eV too high (28%). Against 46 measured levels of main-group defects in bulk crystals, placed in the middle of such stacks' channels, HSE06 gave a value for 43, and was 0.13 eV off on average (7% of the gap). That missed our marks, but beat predicting no change between like cases. Against 24 measured levels of transition metals placed likewise, HSE06 was 0.18 eV off on average (13% of the gap). That passed our check. Against 9 measured levels in insulators, which are less surely assigned, HSE06 gave a value for 7, and was 0.54 eV off on average (8% of the insulator's calculated gap), mostly too low. That missed our marks, but beat predicting no change between like cases. Against 36 measured valence offsets at insulators, HSE06 was 0.73 eV off on average (36% of their size), mostly too low. That missed our marks, but beat predicting no change between like cases. HSE06's isotropic hyperfine couplings were a median of 22% from 9 measured ones. That missed our marks, but beat predicting no change between like cases. At the nitride's K centre (a dangling bond on Si with three N behind it), HSE06 had the neutral's spin on that Si, as measured, at 6 of 6 sites, and the measured negative U at 2 of 6 sites (with no value at 1). The mean of its two levels was 1.22 eV too low (27% of the gap). This is no independent check. A 4×4 k-mesh moved r²SCAN's formation energies of seven defects by up to 0.03 eV (about 1%) in a stack on Si that is 12 Å wide, and a Si vacancy's by 0.18 eV (about 5%) in one of 11 Å. The search for forms had one round unless the method says two, and it can miss a lower one, above all in a glass. After one round, a harder search put some charge over 0.1 eV lower in r²SCAN in 18 of 70 random defects, by 0.55 eV on average (19% of those formation energies) and up to 1.3. After two, a third round did so in 8 of 50 others, by 0.47 eV on average (23% of those formation energies) and up to 1.0. A state with fewer than two unpaired electrons had our DFT code's light search for lower electronic states, and its standard one lowered none of 180 such states. In 139 defects, VASP's r²SCAN levels on the same structures differed by 0.02 eV on average (0.8% of the first layer's HSE06 gap).", "notes": ["In HSE06's charge 0 one of the stack's own H atoms has left its bond (Ga3–H163), which makes another defect. Its energy and levels include that reaction.", "In HSE06's charge 0 the H is no atom or hydride, but still a proton on an anion, and each electron beyond charge +1 lies on the stack's own atoms beside it.", "In charge +1 it lies 1.2 Å into the amorphous Si₃N₄ from interface 2, GaN(1-100) under Si₃N₄.", "In charge −1 it lies 1.3 Å into the amorphous Si₃N₄ from interface 2, GaN(1-100) under Si₃N₄.", "In HSE06 the valence band of amorphous Si₃N₄ reaches into the gap of GaN, to 1.02 eV, so a level or a Fermi level under that lies in that band.", "At a level outside the gap of GaN, one of the two charges would in time give its carrier to those bands. It stays at the defect here, since this thin cell's gap is wider or its own atoms hold it."], "conventions": "Edges, levels and orbitals count from each functional's own valence edge of GaN, where that layer comes nearest to the defect. A formation energy has the Fermi level there, and exchanges atoms with H₂ molecules. Atoms keep their numbers in the clean stack. The near atoms' places count from the defect's centre, with z across the layers. Each is at its periodic image nearest that, so a bond may cross the cell's edge. An IAO charge is an atom's charge in our DFT code's intrinsic atomic orbitals. A distortion includes any shift of whole layers against each other, which so small a cell can exaggerate.", "band_edges_eV": {"HSE06": {"GaN": {"valence": 0.0, "conduction": 3.21}, "amorphous Si₃N₄": {"valence": 1.02, "conduction": 5.46}}, "HISS": {"GaN": {"valence": 0.0, "conduction": 4.06}, "amorphous Si₃N₄": {"valence": 0.96, "conduction": 6.23}}, "TASK": {"GaN": {"valence": 0.0, "conduction": 3.11}, "amorphous Si₃N₄": {"valence": 1.08, "conduction": 5.6}}, "r²SCAN": {"GaN": {"valence": 0.0, "conduction": 2.36}, "amorphous Si₃N₄": {"valence": 1.07, "conduction": 4.63}}, "G₀W₀ from HSE06, in the bulk crystal, on HSE06's scale, with no like correction to the defect's levels": {"known_error": "G₀W₀'s edges aren't shown to be better than the hybrids'. It has no vertex terms or vibrations, its gap of Si is 1.41 eV, or 26% over the 1.12 measured at room temperature, and a start from r²SCAN made seven crystals' gaps 6 to 15% narrower.", "GaN": {"valence": -0.8, "conduction": 3.11}}}, "lowest held charges as the Fermi level rises through the gap of GaN": {"HSE06": ["+1"], "HISS": ["+1", "−1"], "TASK": ["+1", "−1"], "r²SCAN": ["+1"]}, "charge_transition_levels": [{"charges": "+1/0", "eV": {"HSE06": 4.1, "HISS": 4.47, "TASK": 3.87, "r²SCAN": 3.5}, "against GaN": {"over the conduction edge": ["HSE06", "HISS", "TASK", "r²SCAN"]}, "in_HSE06": {"both_charges_can_be_the_lowest": false, "mass_weighted_distortion_angstrom_root_u": 7.9, "that without the shift of the whole GaN against the rest": 7.2, "note": "The two charges differ in their bonds, so the distortion and any relaxation energy include that rebonding, which may have a barrier.", "from the edges of GaN, eV": {"over_valence": 4.1, "under_conduction": -0.89}, "from the edges of amorphous Si₃N₄, eV": {"over_valence": 3.08, "under_conduction": 1.36}, "at the fixed atoms of charge 0": {"vertical_level_eV": 2.16, "relaxation_energy_eV": 1.94}, "eV in a cell of twice the area": 4.18}}, {"charges": "+1/−1", "eV": {"HSE06": 3.48, "HISS": 3.96, "TASK": 3.04, "r²SCAN": 2.86}, "against GaN": {"over the conduction edge": ["HSE06", "r²SCAN"], "in the gap": ["HISS", "TASK"]}, "in_HSE06": {"both_charges_can_be_the_lowest": true, "mass_weighted_distortion_angstrom_root_u": 5.6, "note": "The two charges differ in their bonds, so the distortion and any relaxation energy include that rebonding, which may have a barrier.", "from the edges of GaN, eV": {"over_valence": 3.48, "under_conduction": -0.27}, "from the edges of amorphous Si₃N₄, eV": {"over_valence": 2.46, "under_conduction": 1.99}, "eV in a cell of twice the area": 3.48}}, {"charges": "0/−1", "eV": {"HSE06": 2.85, "HISS": 3.45, "TASK": 2.2, "r²SCAN": 2.21}, "against GaN": {"in the gap": ["HSE06", "HISS", "TASK", "r²SCAN"]}, "in_HSE06": {"both_charges_can_be_the_lowest": false, "mass_weighted_distortion_angstrom_root_u": 8.9, "note": "The two charges differ in their bonds, so the distortion and any relaxation energy include that rebonding, which may have a barrier.", "from the edges of GaN, eV": {"over_valence": 2.85, "under_conduction": 0.36}, "from the edges of amorphous Si₃N₄, eV": {"over_valence": 1.83, "under_conduction": 2.61}, "at the fixed atoms of charge −1": {"vertical_level_eV": 0.97, "relaxation_energy_eV": 1.89}, "eV in a cell of twice the area": 2.79}}], "U = E(q+1) + E(q−1) − 2E(q), in eV, by q": {"0": {"HSE06": -1.25, "HISS": -1.02, "TASK": -1.68, "r²SCAN": -1.29}}, "charge_states": [{"charge": "+1", "formation_energy_eV": {"HSE06": -2.7, "HISS": -3.14, "r²SCAN": -2.08}, "in_HSE06": {"net_spin_moment_mu_B": 0, "atoms": [{"atom": "H299", "bonds_angstrom": {"N287": 1.014}, "iao_charge": 0.29}], "new_bonds_angstrom": {"N287–H299": 1.01}, "largest_move_of_a_host_atom_angstrom": {"within 5 Å": 0.11, "beyond": 0.03}, "included_correction_for_periodic_images_eV": 0.12, "near_atoms_angstrom": {"N2": [-0.28, 0.12, 0.66], "Si200": [-0.57, 0.89, -0.98], "H299": [1.22, -0.58, -1.23], "N287": [0.38, -0.51, -1.78], "Ga1": [-0.14, -1.95, 0.67], "Ga25": [1.37, 0.68, 1.57], "H163": [-0.9, 2.38, -0.33], "Ga19": [-1.88, 0.68, 1.68], "N185": [-2.11, 0.46, -1.61], "H186": [-1.99, -0.49, -1.98], "N295": [0.33, 1.98, -2.07], "N7": [2.96, 0.02, 0.49], "N265": [0.17, -3.0, -0.89], "Si195": [0.06, -2.16, -2.34], "Si239": [0.91, 0.63, -3.03], "Ga3": [-0.31, 3.24, 0.93], "Si236": [3.26, 0.92, -1.01]}}, "change of HSE06's formation energy in a cell of twice the area, eV": -0.02, "higher_forms_without_the_electronic_search": {"r²SCAN": [{"eV_higher": 0.9, "net_spin_moment_mu_B": 0, "new_bonds_angstrom": {"N2–H299": 1.02}, "broken_bonds_angstrom": {"N2–Si200": 2.95}}, {"eV_higher": 1.51, "net_spin_moment_mu_B": 0, "new_bonds_angstrom": {"N7–H299": 1.07}, "broken_bonds_angstrom": {"N7–Ga26": 2.92}}, {"eV_higher": 1.64, "net_spin_moment_mu_B": 0, "new_bonds_angstrom": {"N7–H299": 1.01}, "broken_bonds_angstrom": {"Ga5–N7": 3.01}}]}}, {"charge": "0", "formation_energy_eV": {"HSE06": 1.41, "HISS": 1.33, "r²SCAN": 1.43}, "in_HSE06": {"net_spin_moment_mu_B": 1, "atoms": [{"atom": "H299", "bonds_angstrom": {"N2": 1.024}, "iao_charge": 0.29}, {"atom": "Ga3", "bonds_angstrom": {"N27": 1.979, "N4": 1.994, "N20": 2.016}, "bond_angles_degrees": [105.8, 109.7, 110.2], "iao_charge": 0.55, "iao_charge_in_the_clean_stack": 0.76}, {"atom": "N2", "bonds_angstrom": {"H299": 1.024, "Ga25": 1.921, "Ga19": 1.947, "Ga1": 1.948}, "bond_angles_degrees": [93.5, 100.0, 111.5, 114.9, 115.3, 117.7], "iao_charge": -0.84, "iao_charge_in_the_clean_stack": -0.88}, {"atom": "Si200", "bonds_angstrom": {"H163": 1.455, "N185": 1.703, "N295": 1.724, "N287": 1.739}, "bond_angles_degrees": [92.2, 101.7, 105.6, 107.5, 120.0, 130.7], "iao_charge": 1.3, "iao_charge_in_the_clean_stack": 1.4}, {"atom": "H163", "bonds_angstrom": {"Si200": 1.455}, "iao_charge": -0.16, "iao_charge_in_the_clean_stack": -0.15}], "new_bonds_angstrom": {"N2–H299": 1.02}, "broken_bonds_angstrom": {"N2–Si200": 3.0, "Ga3–H163": 2.1}, "largest_move_of_a_host_atom_angstrom": {"within 5 Å": 0.81, "beyond": 0.14}, "hirshfeld_spins": {"Ga3": 0.4, "N4": 0.07, "Si217": 0.06}, "hyperfine_couplings_MHz": [{"atom": "Ga3", "isotope": "Ga-69", "isotropic": 3166.6, "principal_values": [3071.4, 3075.8, 3352.7]}, {"atom": "Si200", "isotope": "Si-29", "isotropic": -88.1, "principal_values": [-98.6, -83.0, -82.6]}, {"atom": "N4", "isotope": "N-14", "isotropic": 34.2, "principal_values": [30.5, 30.7, 41.3]}, {"atom": "N27", "isotope": "N-14", "isotropic": 28.7, "principal_values": [25.8, 25.9, 34.6]}], "localised_orbitals": [{"eV": 2.51, "spin": "up", "filling": 1.0, "share_on_the_near_atoms": 0.58, "largest_shares": {"Ga3": 0.36, "H163": 0.1, "N4": 0.08, "N27": 0.07}}], "included_correction_for_periodic_images_eV": 0.0, "near_atoms_angstrom": {"H299": [0.0, 0.0, 0.0], "N2": [-0.14, -0.16, 1.0], "N287": [0.07, -0.26, -1.78], "H163": [-1.17, 1.69, -0.25], "Si200": [-0.95, 1.14, -1.58], "Ga1": [-0.09, -2.09, 0.83], "Ga25": [1.46, 0.65, 1.69], "Ga19": [-1.8, 0.65, 1.62], "Si195": [0.0, -1.94, -2.22], "N7": [2.98, 0.01, 0.54], "N265": [0.16, -2.91, -0.84], "Si239": [0.83, 0.64, -3.03], "N295": [0.18, 2.16, -2.38], "N185": [-2.46, 0.54, -2.08], "Ga3": [-0.13, 3.24, 0.73], "H186": [-2.29, -0.41, -2.41], "Si236": [3.14, 0.9, -1.0], "N27": [1.41, 2.6, 1.79], "N20": [-1.78, 2.62, 1.71], "N4": [-0.12, -5.14, 0.62]}}, "change of HSE06's formation energy in a cell of twice the area, eV": 0.06, "higher_forms_without_the_electronic_search": {"r²SCAN": [{"eV_higher": 0.29, "net_spin_moment_mu_B": 1, "new_bonds_angstrom": {"N7–H299": 1.07}, "broken_bonds_angstrom": {"N7–Ga26": 2.95}}]}}, {"charge": "−1", "formation_energy_eV": {"HSE06": 4.26, "HISS": 4.78, "r²SCAN": 3.64}, "in_HSE06": {"net_spin_moment_mu_B": 0, "atoms": [{"atom": "H299", "bonds_angstrom": {"Si236": 1.498}, "iao_charge": -0.19}], "new_bonds_angstrom": {"Si217–N254": 1.91, "Si236–H299": 1.5}, "largest_move_of_a_host_atom_angstrom": {"within 5 Å": 0.4, "beyond": 0.15}, "included_correction_for_periodic_images_eV": 0.1, "near_atoms_angstrom": {"N2": [-0.26, 0.11, 0.63], "Si200": [-0.52, 0.81, -1.09], "N287": [0.36, -0.44, -1.9], "Ga1": [-0.09, -1.94, 0.63], "Ga25": [1.39, 0.68, 1.59], "H163": [-0.75, 2.41, -0.39], "Ga19": [-1.85, 0.68, 1.64], "N185": [-2.15, 0.43, -1.59], "H186": [-2.04, -0.52, -1.96], "H299": [2.57, -0.78, -1.34], "N295": [0.19, 2.01, -2.23], "Si195": [0.15, -2.08, -2.32], "N7": [3.04, 0.0, 0.76], "N265": [0.26, -3.0, -0.9], "Si236": [3.07, 0.59, -0.98], "Si239": [0.84, 0.63, -3.11], "Ga3": [-0.27, 3.23, 0.88]}}, "change of HSE06's formation energy in a cell of twice the area, eV": 0.0, "higher_forms_without_the_electronic_search": {"HSE06": [{"eV_higher": 0.08, "net_spin_moment_mu_B": 0, "new_bonds_angstrom": {"Ga1–H299": 1.93, "Ga13–H299": 1.65}}], "r²SCAN": [{"eV_higher": 0.04, "net_spin_moment_mu_B": 0, "new_bonds_angstrom": {"Ga1–H299": 1.92, "Ga13–H299": 1.64}}, {"eV_higher": 0.33, "net_spin_moment_mu_B": 0, "new_bonds_angstrom": {"Ga5–H299": 1.55}}, {"eV_higher": 0.51, "net_spin_moment_mu_B": 0, "new_bonds_angstrom": {"Ga25–H299": 1.86, "Si200–H299": 1.58}}, {"eV_higher": 0.54, "net_spin_moment_mu_B": 0, "new_bonds_angstrom": {"N7–H299": 1.05, "Ga25–Ga26": 2.66}, "broken_bonds_angstrom": {"N7–Ga26": 2.99}}, {"eV_higher": 0.65, "net_spin_moment_mu_B": 0, "new_bonds_angstrom": {"N2–H299": 1.03, "Ga3–Si217": 2.64}, "broken_bonds_angstrom": {"N2–Si200": 3.04, "Ga3–H163": 2.17}}]}}], "agreement_of_the_functionals": {"formation_energies_of_one_sign": "3 of 3"}, "run_times": ["r²SCAN relaxation in our DFT code (298 atoms): 88 s on 16 vCPUs (AMD EPYC).", "search of the defect's forms with the learned potential PET-MAD, 2 runs (299 atoms): 380 to 849 s each on 16 vCPUs (AMD EPYC, Intel Xeon).", "r²SCAN single point with a search for lower states in our DFT code (298 atoms): 146 s on 16 vCPUs (AMD EPYC).", "r²SCAN rough single points on the proposed forms in our DFT code, 6 runs (299 atoms): 150 to 212 s each on 16 vCPUs (AMD EPYC 9755, Intel Xeon 6975P-C).", "r²SCAN relaxation in our DFT code, 29 runs (298 to 299 atoms): 12 to 34 s each on one H100.", "relaxations with a learned potential, and not DFT, 6 runs (299 atoms): 10 to 19 s each on one shared H100.", "r²SCAN single point with a search for lower states in our DFT code, 4 runs (299 atoms): 12 to 17 s each on one H100.", "HSE06 relaxation in our DFT code (298 atoms): 22 s on one H200.", "HSE06 single point with a search for lower states in our DFT code (298 atoms): 43 s on one H200.", "HSE06 relaxation in our DFT code, 7 runs (299 to 597 atoms): 18 to 119 s each on one H100.", "HSE06 single point with a search for lower states in our DFT code, 5 runs (299 atoms): 41 to 87 s each on one H100.", "HISS single point with a search for lower states in our DFT code, 3 runs (299 atoms): 56 to 57 s each on one H100.", "HISS single point with a search for lower states in our DFT code (298 atoms): 59 s on one H200.", "TASK single point with a search for lower states in our DFT code, 3 runs (299 atoms): 13 to 16 s each on one H100.", "TASK single point with a search for lower states in our DFT code (298 atoms): 153 s on 16 vCPUs (AMD EPYC).", "HSE06 relaxation in our DFT code (596 atoms): 509 s on 60 vCPUs (AMD EPYC)."]}